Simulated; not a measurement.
{"formula": "CdZn4O5", "space_group": "I-4m2", "property": "surface energy and band edges", "of": {"face": "(1 0 1)", "terminations": ["Zn, with O at 0.15 Å and Cd at 0.66 Å beneath it as cut", "O, with Zn at 0.15 Å and O at 0.71 Å beneath it as cut"]}, "method": {"name": "r²SCAN on a slab", "program": "dft"}, "notes": ["The cut breaks 10.3 Zn–O (1.97 to 1.98 Å) and 2.6 Cd–O (2.18 Å) bonds per nm², for the two new faces together.", "The slab's two sides differ, so its energy and stress are their means, and any pair of numbers is in the order of the terminations.", "The slab is bare and stoichiometric. A learned potential (PET-OMat) chose its cut.", "The remaining notes are on the crystal's structure and ground state.", "The gap of an oxide of Zn, Cd, In or tetravalent Sn in r²SCAN is often half the real one."], "caution": "Some of these results are doubtful; see the notes after them.", "structure": {"cell": {"a": 3.276, "c": 23.46}, "sites": [["Cd", "2a", 0, 0, 0], ["Zn", "4e", 0, 0, 0.2028], ["Zn", "4e", 0, 0, 0.3914], ["O", "2c", 0, 0.5, 0.25], ["O", "4f", 0, 0.5, 0.0615], ["O", "4f", 0, 0.5, 0.6557]], "relaxed_in": "r²SCAN", "starting_structure": "a calculated one, made by putting other elements into a structure from the Materials Project or the Crystallography Open Database and relaxing it with the learned potential PET-OMat", "slab": {"atoms": 60, "thickness_A": 19.5, "surface_cell": {"a": 3.28, "b": 11.96, "gamma": 97.9}}}, "values": {"mean_surface_energy_J_per_m2": null, "ionisation_energy_eV": null, "electron_affinity_eV": null}, "ground_state": {"method": "r²SCAN", "program": "dft", "energy_above_hull_meV_per_atom": 38, "magnetic_order": "none"}, "notes_on_the_results": {"notes": ["As cut, the slab seems to have an electric field inside, from a polar cut or from charge that passes between its sides, and it wasn't relaxed. Another termination of this face needn't have one. Such a field tilts a slab's levels, and makes its energy depend on its thickness. So its figures are unreliable, and none is given as a value."], "on_the_method": {"known_error": "None applies, since it gives no value."}}, "run_times": {"this_property": ["The learned potential PET-OMat, first guess at the structure, which DFT may not use (10 atoms): 8 s on 4 vCPUs (AMD EPYC).", "The learned potential PET-OMat, screening and relaxations of candidate slabs, 4 runs (at most 128 atoms): from 80 s (1 face) to 5.9 min (14 faces) on 16 vCPUs (Intel Xeon), summing to 11 min.", "r²SCAN relaxation in a fixed cell, 4 runs (cell with vacuum): from 42 s (70 atoms, 7 k-points, 4 steps) to 2.8 min (110 atoms, 10 k-points, 5 steps) on 16 vCPUs (AMD EPYC), summing to 6.6 min.", "r²SCAN single point, 17 runs: from 15 s (10 atoms, 378 k-points) to 3.9 min (60 atoms, 85 k-points, cell with vacuum) on 16 vCPUs (AMD EPYC), summing to 28 min.", "r²SCAN single point, 3 runs (10 atoms): from 25 s (294 k-points) to 45 s (324 k-points) on 4 vCPUs (AMD EPYC), summing to 1.8 min.", "r²SCAN single point with band energies, 2 runs (110 atoms, cell with vacuum): 4.3 min (14 k-points, bands at 18 k-points) and 4.4 min (18 k-points, bands at 16 k-points) on 16 vCPUs (AMD EPYC).", "r²SCAN single point with band energies, 2 runs (10 atoms, bands at 1 k-point): 11 s (144 k-points) and 11 s (243 k-points) on 4 vCPUs (AMD EPYC).", "HSE06 single point (10 atoms, 144 k-points): 14 s on 16 vCPUs (AMD EPYC).", "HSE06 single point, 2 runs (70 atoms, cell with vacuum): 70 min (5 k-points) and 1.8 h (4 k-points) on 16 vCPUs (AMD EPYC).", "Together these used 62 vCPU-hours.", "These runs were for 6 cuts of its faces together."]}}